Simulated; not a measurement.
{"formula": "OsTe2", "space_group": "Pa-3", "property": "an insulator's optical gap, which is its quasiparticle gap less the exciton's binding", "method": {"name": "G₀W₀ with the Bethe–Salpeter equation, starting from the crystal as relaxed in HSE06", "program": "dft", "in_general": "The lowest singlet exciton's binding energy is taken off G₀W₀'s gap from r²SCAN, which copper can make 1 eV too low. Spin–orbit coupling, phonons and the ions' screening are left out. The result missed 45 measured optical gaps above 3 eV by 0.4 eV on average, against HSE06's 0.8. It was 0.3 eV too high in d⁰ and f⁰ oxides under 5 eV, probably partly because our basis is incomplete, and averaged 0.3 too low above 5 eV. The DFT code calculates the quasiparticle levels and solves the equation. Our own scripts extrapolate both in k-points and basis, subtract the binding from the gap, and use the Wannier–Mott formula for an exciton that is too wide.", "caveats": ["Those differ slightly, which adds to the error of any difference between the runs, and can by itself fail a check."]}, "values": {"optical_gap_by_G₀W₀_and_the_Bethe–Salpeter_equation_in_eV": null, "energy_of_the_lowest_direct_exciton_by_G₀W₀_and_the_Bethe–Salpeter_equation_in_eV": null, "excess_of_the_least_direct_gap_over_the_band_gap_by_G₀W₀_before_the_exciton_in_eV": null, "binding_energy_of_the_exciton_that_the_optical_gap_counts_in_eV": null, "band_gap_by_G₀W₀_before_the_exciton_in_eV": null, "is_found_to_have_a_dark_or_weak_lowest_exciton_with_no_bright_line_within_0.4_eV_(counted_as_no_if_its_brightness_isn't_calculated)": null}, "structure": {"cell": {"a": 6.398}, "sites": [["Os", "4a", 0, 0, 0], ["Te", "8c", 0.374, 0.374, 0.374]], "relaxed_in": "HSE06", "starting_structure": "a measured one from the Crystallography Open Database"}, "notes_on_the_results": {"notes": ["G₀W₀ from r²SCAN: no result. It moves a filled level above an empty one. Either r²SCAN has the bands at the gap in the wrong order, or our one step of GW wrongly closes a narrow gap, as its incomplete basis wrongly narrows r²SCAN's in pyrite. It counts as no value, but on 64 k-points and with nothing extrapolated, the start's gap was 0.15 eV, and G₀W₀'s was −0.06."]}, "run_times": {"this_calculation": ["G₀W₀@r²SCAN quasiparticle energies with their ground state, 2 runs (12 atoms, 691 bands, 100 eV screening cutoff): 4.6 min (32 k-points) and 18 min (4×4×4 k-mesh) on 16 vCPUs (Intel Xeon).", "G₀W₀@r²SCAN quasiparticle energies with their ground state, 3 runs (12 atoms, 4 k-points): from 57 s (691 bands, 100 eV screening cutoff) to 6.6 min (1,356 bands, 165 eV screening cutoff) on 4 vCPUs (AMD EPYC), summing to 9.5 min.", "G₀W₀@r²SCAN quasiparticle energies with their ground state (12 atoms, 4 k-points, 2,589 bands, 260 eV screening cutoff): 41 s on 16 vCPUs (AMD EPYC).", "Together these used 6.9 vCPU-hours."]}}